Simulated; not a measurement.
{"film": "amorphous In–Ga oxide (In:Ga = 1:1)", "defect": "one H in an oxygen vacancy", "method": "Plane-wave PAW DFT in VASP 6.6.1, with the potentials In_d, Ga_d_GW, Zn, O and H, at 450 eV, in a periodic amorphous cell of about 72 metal atoms, made self-consistent at the one k-point (¼, ¼, ¼). Each run begins with a rough one in PBEsol, which in a charged cell gives a BRMIX warning, as it starts from neutral atoms. Every run is a single point at a structure that r²SCAN relaxed in our DFT code, in a cell that a learned potential had quenched. A defect's structure is a minimum from a search about one site. It needn't be the lowest there, nor its charge the stable one. The cell has one defect for about 100 O, and a uniform background cancels any charge. Its O are matched to the perfect film's by the least movement, which also names any vacant site, and a distance from the defect is from the nearest of that site and its H. r²SCAN and LAK are meta-GGAs, and HSE06 is a screened hybrid. A quadrupole coupling, as NMR sees it, is C_Q = eQV_zz/h, where V_zz is the largest principal value in size of the electric field gradient at the nucleus, with the atoms at rest and no spin. η is that tensor's asymmetry, from 0 to 1, and near 1 the sign of C_Q means little. Q is 2.85783 for ²H, −25.58 for ¹⁷O, 772 for ¹¹⁵In, 107 for ⁷¹Ga and 122 for ⁶⁷Zn, in mb (Pyykkö, Mol. Phys. 116, 1328, 2018), the last good to 8%. The cores are frozen, so their polarisation is left out. The atoms described are any H, any hydroxyl's O, the nearest metal to any H on metal and, where electrons are trapped, the nearby metal or pair of metals whose spheres gain most s electrons in r²SCAN. Beside an H, those must also match the metals that hold the electrons in our DFT code. If that leaves no O or no metal, the most changed one is added, which is that within 4 Å whose 1s level the defect moves most, up or down. In, Ga and Zn count as bonded to O within 2.65, 2.35 and 2.5 Å, and to H within 2.45, 2.2 and 2.25, and H to O within 1.3.", "film's_making": "The film is modelled by 8 cubic, periodic and stoichiometric cells of 180 atoms, with no surface and no hydrogen of their own. A learned potential cooled each from a melt, at 10 K/ps from 1,900 to 700 K, at no pressure. r²SCAN relaxed the cells to zero pressure, though a cube keeps a shear stress of about 1 GPa, and aged them: it put a vacancy (neutral, and +2) or a proton at each O, or a hydride beside each metal atom, relaxed, undid that and relaxed again, and kept any form that was over 0.04 eV lower with no O–O or metal–metal bond. A wider search can still find lower ones. A sputtered or ALD film isn't made so, and its structure may differ.", "known_errors": "Against PySCF's r²SCAN with all electrons in 11 small molecules, the gradients at In, Ga and Zn were on average 10 to 12% too small with the usual potentials, and 2 to 4% with semicore ones, which free the next s and p shells. With either they were about 4% too small at O, and 3% too large at H. In four cells of amorphous InGaZnO₄, semicore potentials raised In's by 10%, Ga's by 9% and Zn's by 4%. No value here is corrected for that. In five defects' cells with the usual potentials, a cutoff of 600 eV or four k-points moved an element's in r²SCAN by under 1% on average. No larger cell was tried, and no second code has repeated a film.", "lab_check": "Against seven measured couplings of Zn, Ga and O in crystalline oxides and hydroxides, r²SCAN's median miss was 20%, which misses our bar of 15%, LAK's 20% and HSE06's 18%. r²SCAN's were 20 to 26% too small at three Ga, 43% at the one Zn, and up to 17% too large at three O. With semicore potentials, which we tried afterwards, its median miss was 18%. We found none at In or H, or in a film.", "series": "Quadrupole couplings: single H atoms in oxygen vacancies in amorphous In–Ga oxide (In:Ga = 1:1)", "cell": {"name": "cell 4, site 131, from a later search", "atoms_with_no_defect": "In36 Ga36 O108", "side_Å": 13.31, "film's_density_g/cm³": 6.02}, "charge": "−1", "hydrogen_is": "H on metal", "metals_about_the_vacant_site_in_the_perfect_film": "In2Ga", "atoms_within_4_Å_of_the_defect_or_described_below,_by_their_numbers_in_this_cell,_xyz_in_Å": "the vacant site: -1.51 1.16 -1.73; H 179: 0.00 0.00 0.00; Ga 51: -1.55 2.12 -2.97; In 29: -0.62 1.69 0.02; In 7: -3.02 0.11 -1.15; O 90: -0.03 -1.19 2.35; Ga 54: 0.80 0.45 2.50; O 103: 1.06 2.27 -1.14; O 109: -0.01 1.76 -4.05; O 100: -2.51 0.91 0.93; O 136: 2.27 -0.37 1.72; O 131: 1.31 -0.56 -2.49; O 80: 0.42 2.10 1.91; O 115: -2.25 -1.82 0.25; Ga 61: 1.42 -2.17 1.50; O 150: -4.49 1.19 -2.28; Ga 48: 2.09 0.99 -1.95; O 127: -1.76 4.02 -2.77; O 148: -2.66 1.86 -4.48; In 35: -2.11 -0.88 2.09; O 121: -1.66 3.52 0.42; In 10: -0.91 -3.04 -0.73; O 140: -2.92 -1.75 -2.26; O 142: 2.36 -2.55 -0.09; O 114: -1.47 -0.73 -4.69; O 105: 3.52 0.50 -0.93; O 117: 0.11 -3.54 1.08; In 14: 0.56 -0.29 -4.44; In 0: 2.17 -2.40 -2.17; Ga 46: -3.41 4.61 -2.27", "about_this_form": ["Its H is bonded as at charge +1, and metals nearby trap the two further electrons. Except in Ga-rich films with no In, such forms nearly always lie over their site's form at +1 in HSE06, even with the Fermi level at the conduction edge."], "nuclei": [{"nucleus": "²H of atom 179", "is": "an H on metal", "neighbours_(and_how_many_O_each_metal_has)": "In at 1.80 Å (4 O); nearest O at 2.64 and 2.75 Å", "C_Q_MHz": {"r²SCAN": 0.047, "LAK": 0.049, "HSE06": 0.048}, "η": {"r²SCAN": 0.01, "LAK": 0.02, "HSE06": 0.01}}, {"nucleus": "¹⁷O of atom 80", "is": "the most changed O within 4 Å", "neighbours_(and_how_many_O_each_metal_has)": "Ga at 1.80 Å (4 O), In at 2.07 Å (6 O), In at 2.20 Å (4 O)", "from_the_defect_Å": 2.87, "in_the_perfect_film": "Ga at 1.80 Å (4 O), In at 2.08 Å (6 O), In at 2.13 Å (5 O)", "moved_from_there_Å": 0.09, "in_the_perfect_film_in_r²SCAN": {"C_Q_MHz": 5.54, "η": 0.27}, "C_Q_MHz": {"r²SCAN": 5.22, "LAK": 4.84, "HSE06": 5.45}, "η": {"r²SCAN": 0.7, "LAK": 0.73, "HSE06": 0.69}}, {"nucleus": "¹¹⁵In of atom 29", "is": "a metal with a share of the trapped electrons", "neighbours": "O at 2.12, 2.14, 2.20 and 2.25 Å; H at 1.80 Å; nearest metal In at 3.10 Å", "from_the_defect_Å": 1.8, "in_the_perfect_film": "O at 2.09, 2.09, 2.09, 2.13 and 2.17 Å; nearest metal Ga at 3.21 Å", "moved_from_there_Å": 0.19, "s_electrons_gained_in_r²SCAN": 0.06, "in_the_perfect_film_in_r²SCAN": {"C_Q_MHz": 254, "η": 0.13}, "C_Q_MHz": {"r²SCAN": -291, "LAK": -288, "HSE06": -304}, "η": {"r²SCAN": 0.66, "LAK": 0.63, "HSE06": 0.63}}, {"nucleus": "⁷¹Ga of atom 51", "is": "a metal with a share of the trapped electrons", "neighbours": "O at 1.90, 1.92 and 1.92 Å; nearest metal Ga at 3.08 Å", "from_the_defect_Å": 1.56, "in_the_perfect_film": "O at 1.83, 1.85, 1.85 and 1.85 Å; nearest metal Ga at 3.03 Å", "moved_from_there_Å": 0.29, "s_electrons_gained_in_r²SCAN": 0.1, "in_the_perfect_film_in_r²SCAN": {"C_Q_MHz": 12.8, "η": 0.17}, "C_Q_MHz": {"r²SCAN": -13.2, "LAK": -14.5, "HSE06": -13.4}, "η": {"r²SCAN": 0.73, "LAK": 0.66, "HSE06": 0.75}}], "other_atoms_within_4_Å": {"columns": "the atom (and its neighbours), its distance from the defect in Å, C_Q in MHz in the perfect film in r²SCAN, the same here in r²SCAN, LAK and HSE06, and η here in r²SCAN", "rows": ["In 7 (5 O, was 6 O) 1.93 -179 -106 -115 -117 0.49", "O 90 (InGa2) 2.64 2.87 3.22 3.04 3.37 0.26", "Ga 54 (4 O) 2.67 22.6 -22.0 -22.1 -23.0 0.22", "O 103 (InGa2) 2.75 5.71 5.27 4.89 5.47 0.22", "O 109 (In2Ga) 2.83 5.23 5.11 4.85 5.30 0.24", "O 100 (In4) 2.83 -1.72 2.78 2.58 2.87 0.46", "O 136 (In2Ga2) 2.87 2.62 3.53 3.32 3.66 0.33", "O 131 (In2Ga) 2.87 4.24 4.68 4.35 4.88 0.50", "O 115 (In4) 2.91 -3.30 -3.74 -3.48 -3.93 0.55", "Ga 61 (5 O) 3.00 6.6 10.6 10.7 10.9 0.44", "O 150 (In3) 3.03 4.04 4.22 3.88 4.40 0.15", "Ga 48 (4 O) 3.03 5.3 -8.2 -8.0 -8.4 0.55", "O 127 (Ga3) 3.05 6.26 6.51 6.14 6.69 0.38", "O 148 (InGa2) 3.07 5.72 5.81 5.40 6.04 0.22", "In 35 (5 O) 3.10 237 -211 -210 -222 0.43", "O 121 (In3) 3.19 5.52 6.10 5.64 6.38 0.46", "In 10 (4 O) 3.26 -318 -340 -337 -361 0.70", "O 140 (In2Ga) 3.28 4.74 4.26 4.00 4.46 0.79", "O 142 (In2Ga) 3.48 6.43 6.54 6.12 6.80 0.27", "O 114 (InGa2) 3.51 5.44 5.37 4.97 5.61 0.36", "O 105 (InGa2) 3.67 5.29 5.28 4.92 5.50 0.37", "O 117 (InGa2) 3.70 6.48 6.87 6.46 7.07 0.39", "In 14 (6 O) 3.70 -141 -156 -154 -164 0.96", "In 0 (5 O) 3.90 -166 -157 -156 -165 0.85", "Ga 46 (4 O) 3.97 -19.0 -20.4 -20.5 -21.5 0.59"]}, "run_times": ["r²SCAN ground state, with core levels and field gradients, in VASP, 2 runs (180 atoms): 800 to 903 s each on 16 vCPUs (AMD EPYC).", "LAK ground state, with core levels and field gradients, in VASP (180 atoms): 924 s on 16 vCPUs (AMD EPYC).", "HSE06 ground state, with core levels and field gradients, in VASP (180 atoms): 3,817 s on 16 vCPUs (Intel Xeon)."]}